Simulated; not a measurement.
{"formula": "K4BeP2", "space_group": "R-3m", "property": "point defect", "of": {"defect": "interstitial Be"}, "method": {"name": "r²SCAN+rVV10 supercell at one k-point, searched from several starting structures in PBEsol, corrected for its size, and set against HSE06's band edges", "program": "VASP 6.6.1, with our DFT code for the band edges and the permittivity, and pydefect 0.10.1 for the correction"}, "notes": ["Charges from +2 to 0 were calculated, in a supercell of 56 atoms whose images lie 11.1 Å apart. There, at one mean-value k-point, away from Γ, VASP relaxed eight defect structures with PBEsol, and then, with r²SCAN+rVV10, the best at each charge that the defect held. A relaxation stops, often at its first step in the second functional, once it is predicted to gain under 4 meV more in the first or 8 meV in the second, and that gain is counted. One that runs out of steps may have up to 50 meV left. The size correction (after Kumagai and Oba) uses a static permittivity of 6.4 to 10.0 by axis.", "Only its likeliest places were calculated, so a lower one may have been missed. Only the nearest neighbours are listed, so longer bonds may be left out.", "The remaining notes are on the crystal's structure and ground state.", "The gap in r²SCAN+rVV10 is typically 20 to 30% too narrow, by our tests."], "caution": "Some of these results are doubtful; see the notes after them.", "values": {"host_band_gap_eV": 1.89, "stable_charges": null, "transition_levels": [{"charges": "+2/+1", "above_valence_band_eV": null, "below_conduction_band_eV": null}, {"charges": "+1/0", "above_valence_band_eV": null, "below_conduction_band_eV": null}], "formation_energy_with_fermi_level_at_valence_band_top_eV": {"+2": -0.01, "+1": null, "0": 2.62}, "formation_energy_with_fermi_level_in_mid_gap_eV": null, "growth_for_these_energies": {"favours_the_defect": "most", "chemical_potentials_from_elements_at_0_K_eV": {"Be": 0.0}, "in_equilibrium_with": ["elemental Be"]}, "opposite_growth": {"chemical_potentials_from_elements_at_0_K_eV": {"Be": -0.96}, "in_equilibrium_with": ["solid K₃P from the Materials Project", "solid K₅P₄ (structure by analogy)"], "adds_to_formation_energy_eV": 0.96}, "unpaired_electrons": {"+2": 0, "+1": 1, "0": 0}}, "structure": {"cell": {"a": 5.529, "c": 25.056}, "sites": [["K", "6c", 0, 0, 0.2085], ["K", "6c", 0, 0, 0.3761], ["Be", "3a", 0, 0, 0], ["P", "6c", 0, 0, 0.0791]], "relaxed_in": "r²SCAN+rVV10", "starting_structure": "a measured one from the Crystallography Open Database"}, "ground_state": {"method": "r²SCAN+rVV10", "program": "our DFT code", "energy_above_hull_meV_per_atom": 0, "magnetic_order": "none"}, "notes_on_the_results": {"notes": ["Aligned by the mean electrostatic potential, HSE06's valence-band top lies 0.25 eV below r²SCAN+rVV10's, and its conduction-band bottom 0.12 eV above r²SCAN+rVV10's, whose gap is 1.51 eV with the supercell's settings. Unless it is said below, a deep level stays put while those edges move, so its depth changes by that edge's shift.", "The charges' crossing (+2/0) lies 1.32 eV above the valence-band top.", "At a charge of +2, it has 2 P at 1.99 Å, and one K atom has moved 1.4 Å away from it. At a charge of 0, it has 1 P at 2.11 Å. At a charge of +1 the defect has the localised electron. 28% of its orbital is on one Be, with 19% in all on two P nearby. The Be's 2 bonds to P, of 1.99 Å, lengthen by 0.12 Å. The angle between those two bonds closes from 174° to 135°.", "The following capture's numbers are only for information, and aren't settled, since the energy of one of its two charges isn't. At a charge of +1 the defect can capture a hole from the valence-band top, which frees 0.99 eV. The atoms then move, by 5.7 amu^½ Å in mass-weighted distance, and give 0.69 eV to phonons, so the emission peaks at 0.29 eV. Of that relaxation, 0.12 eV is the correction for the cell's size, mostly for the ions' polarisation beyond it. The motion and its forces are only those within the cell. By the forces that set off that motion, the phonons' mean energy is 39 meV, and so the Huang–Rhys factor is 18. That makes the band 0.39 eV wide at half its height in the cold, and 0.48 eV at 300 K. The two states' parabolas cross 0.03 eV up, which is the classical barrier to capture without light. Any error in HSE06's gap passes into these energies.", "No run was made at a negative charge, since the search stops where PBEsol shows no level of the defect's own for more electrons, so such a state isn't ruled out.", "At a charge of +1 the electron is loosely trapped. In our tests such ones came out up to 1.1 eV deeper than in HSE06, so that charge's energy and levels aren't settled. That charge may be the lowest in mid-gap, so the energy there isn't settled.", "These numbers aren't settled, and are only for information. The charges that came out stable are +2, +1 and 0. With the Fermi level at the valence-band top, the formation energy came out at 0.97 eV at a charge of +1. A localised carrier's energy is from an orbital of the distorted cell without it, and moves with its band edge from r²SCAN to HSE06. Counted from the valence-band top, the runs put the level (+2/+1) at 0.99 eV and the level (+1/0) at 1.65 eV. In mid-gap the formation energy came out at 1.88 eV.", "With the Fermi level less than 0.01 eV above the valence-band top its energy is below zero, so it would form until it had pushed the Fermi level back."], "on_the_method": {"known_error": "This sort of defect wasn't checked systematically, but donors' levels deeper than 0.1 eV were 0.4 eV from measured ones on average, and anion vacancies' 0.6 eV; formation energies were 0.5 eV off for Schottky and Frenkel pairs, nearly all in halides, and a like calculation of neutral oxygen vacancies was 0.8 eV off."}}, "run_times": {"this_property": ["Our DFT code, r²SCAN single point, 2 runs (7 atoms): 3 s (49 k-points) and 6 s (196 k-points) on 4 vCPUs (AMD EPYC).", "Our DFT code, r²SCAN single point with band energies, 2 runs (7 atoms, 49 k-points): 3 s (bands at 9 k-points) and 7 s (bands at 36 k-points) on 4 vCPUs (AMD EPYC).", "Our DFT code, HSE06 single point with band energies (7 atoms, 49 k-points, bands at 1 k-point): 20 s on 16 vCPUs (Intel Xeon).", "Our DFT code, r²SCAN single point with band energies (7 atoms, 108 k-points, bands at 4 k-points): 5 s on 4 vCPUs (Intel Xeon).", "Our DFT code, r²SCAN DFPT Γ-point phonons, permittivity and Born charges with their ground state (7 atoms, 108 k-points, further k-points of its own for the field's response): 24 s on 16 vCPUs (Intel Xeon).", "pydefect, finite-size charge corrections, 13 runs: 2 to 5 s each on 4 vCPUs (AMD EPYC), summing to 35 s.", "Its runs, timed or not, include those on the perfect crystal, and any on an element, but not those behind its hull of competing phases."]}}